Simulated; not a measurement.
{"material": "amorphous Zn₆₅Ge₂₅Ga₁₀ oxide", "nominal_atomic_percent": {"Ga": 4.35, "Ge": 10.87, "O": 56.52, "Zn": 28.26}, "how_its_cells_were_made": "The learned potential PET-MAD-S 1.6 cooled 6 melts of about 100 atoms (starting temperature 3100 to 3500 K) at 69 to 78 K/ps, with its pressure corrected to DFT's, to 45% of their starting temperature, and then to 300 K in a few ps. VASP, in r²SCAN+rVV10 without spin, then relaxed each glass's atoms and volume at 0 K. Springs kept the hot anions from pairing. So fast a quench leaves more disorder than a real glass has, and the composition may really crystallise or unmix.", "cell": "Number 4 of 6. One cell's values scatter about the glass's.", "atoms_in_the_cell": {"Ga": 6, "Ge": 10, "O": 57, "Zn": 28}, "structure": {"method": "A learned potential's quench, last relaxed in r²SCAN+rVV10 by our DFT code.", "cubic_cell_side_angstrom": 10.786, "positions_angstrom": {"Ga": [[6.54, 8.67, 9.02], [4.94, 8.23, 6.4], [1.72, 6.11, 9.22], [3.63, 8.54, 10.68], [2.13, 8.5, 7.72], [0.67, 1.61, 0.7]], "Ge": [[6.72, 4.6, 2.32], [10.63, 6.7, 1.08], [4.47, 5.28, 7.73], [7.69, 10.66, 3.06], [9.69, 9.4, 4.89], [9.27, 2.64, 8.16], [8.95, 6.44, 9.31], [7.48, 0.41, 9.29], [6.12, 1.52, 1.12], [2.73, 1.68, 6.42]], "O": [[3.46, 7.74, 1.5], [5.98, 4.48, 8.07], [8.56, 3.67, 9.37], [3.28, 9.1, 6.39], [2.61, 4.15, 2.02], [6.57, 6.51, 2.33], [8.4, 4.53, 2.89], [8.26, 9.64, 9.39], [6.59, 8.69, 7.14], [5.36, 4.38, 3.45], [6.99, 2.65, 2.15], [7.89, 6.17, 5.15], [3.56, 10.07, 3.51], [10.69, 2.92, 3.9], [6.74, 0.43, 4.42], [5.36, 7.79, 4.66], [5.39, 8.27, 10.4], [0.4, 9.53, 3.96], [5.87, 10.58, 8.93], [2.5, 7.88, 9.41], [9.31, 3.27, 6.55], [4.06, 1.77, 5.32], [3.2, 4.87, 8.91], [4.62, 7.02, 7.72], [10.35, 7.45, 9.03], [10.42, 3.02, 1.16], [9.24, 0.62, 2.7], [7.51, 1.47, 10.65], [0.12, 0.01, 10.74], [7.36, 7.05, 9.61], [2.08, 2.2, 10.43], [1.88, 3.19, 6.69], [8.74, 5.91, 7.63], [9.7, 8.23, 6.14], [4.04, 4.93, 6.01], [6.21, 4.76, 0.59], [0.21, 5.46, 5.35], [3.25, 10.38, 10.66], [10.22, 8.38, 1.01], [6.57, 10.59, 1.72], [0.87, 9.8, 8.15], [9.32, 5.81, 0.18], [6.85, 3.06, 5.71], [0.04, 5.94, 2.63], [3.04, 1.13, 8.06], [4.52, 1.48, 2.07], [5.09, 2.33, 10.55], [9.48, 0.24, 5.6], [2.9, 6.63, 3.91], [8.33, 9.06, 3.73], [10.77, 1.78, 8.43], [0.47, 4.71, 8.94], [1.34, 6.17, 0.33], [1.48, 0.65, 5.65], [8.07, 1.31, 7.89], [1.65, 6.77, 7.25], [1.31, 0.74, 2.23]], "Zn": [[2.21, 9.75, 4.84], [0.24, 3.56, 5.72], [6.21, 6.74, 0.46], [2.12, 5.91, 5.49], [7.62, 4.58, 6.51], [2.66, 6.04, 1.94], [10.78, 0.34, 7.07], [9.49, 5.58, 4.09], [7.15, 7.41, 3.86], [7.8, 1.46, 5.79], [9.0, 2.69, 2.57], [10.52, 6.51, 6.93], [3.99, 8.23, 3.25], [0.81, 4.03, 2.58], [10.18, 9.24, 9.78], [1.78, 3.25, 8.73], [10.2, 4.11, 10.43], [1.71, 0.26, 9.45], [3.11, 0.11, 1.77], [0.38, 1.08, 3.97], [7.92, 7.46, 6.58], [4.87, 0.71, 3.91], [4.36, 0.86, 9.45], [4.68, 5.91, 4.29], [10.76, 9.99, 1.89], [5.13, 3.39, 5.14], [3.55, 2.99, 0.89], [6.54, 3.73, 9.79]]}}, "density": {"method": "The volume that VASP's r²SCAN+rVV10 gave after the learned potential's quench.", "known_error": "It was 4% from the measured density (root mean square) in 45 oxide glasses and dense films.", "g_per_cm3": 5.14}, "thermal_conductivity": {"method": "Calculated by the harmonic theory of Allen and Feldman, in r²SCAN+rVV10 without spin, by our plane-wave PAW DFT code. That relaxed the cell's atoms again at its volume, to 0.003 eV/Å, and found its force constants by perturbation theory, at 500 eV and Γ. They were interpolated to 4×4×4 wavevectors, with the long-ranged forces of the Born charges. A mode's diffusivity sums its couplings to the others by the heat flux, and we gave that sum's delta function a Gaussian's standard deviation of 0.97 meV, which is four spacings of the lower half of the modes. The modes have Bose–Einstein statistics, and the structure is frozen at every temperature. Anharmonicity, the long free paths of sound waves, any electrons' heat and a film's interfaces are left out.", "known_error": "It usually reads low, and it failed its check on films. For about 55 bulk oxide glasses at room temperature, it gave a median 0.8 of the measured value, and 0.65 to 1.1 for eight in ten. About a quarter of those were measured as diffusivities, which we multiplied by our own heat capacities. For 19 oxide and nitride films the median was 0.8 too, but that range was 0.5 to 1.6, and it predicted the changes between one laboratory's films no better than assuming none. In–Zn and In–Ga–Zn oxides read 0.45 to 0.75, and no oxide of Hf or Zr could be checked. Other temperatures are nearly unchecked, and the cold values can be much lower still, as Si₃N₄'s was at 100 K.", "at_300_k_w_per_m_k": 0.725, "along_x_y_and_z_at_300_k_w_per_m_k": [0.682, 0.746, 0.747], "by_temperature_w_per_m_k": {"100 K": 0.444, "150 K": 0.563, "200 K": 0.639, "250 K": 0.69, "300 K": 0.725, "400 K": 0.768, "500 K": 0.791, "600 K": 0.806}}, "dielectric_response": {"method": "Perturbation theory in r²SCAN+rVV10 by our DFT code, on a shifted 2×2×2 mesh, with the ions' part from the harmonic modes at Γ. One soft mode can dominate that part in a cell.", "known_error": "These weren't themselves checked against measurements. In 356 oxide cells both constants were a median 2% above those of a method in VASP, whose static constant erred by about 25% against measured oxides. That one was 1.6 to 1.8 times too high for five of nine films with much La or Zr, and only 0.4 to 0.6 of the four highest measured constants, those of Nb₂O₅, SrTa₂O₆, LaLuO₃ and a bismuth borate.", "electronic_dielectric_constant": 3.69, "static_dielectric_constant": 10.6, "mean_born_charges_e": {"Ga": 2.89, "Ge": 3.28, "O": -1.93, "Zn": 2.13}}, "run_times": ["r²SCAN+rVV10 relaxation, perturbation theory with a field and Allen–Feldman sums in our DFT code (101 atoms): 629 s on 16 vCPUs (AMD EPYC)."]}